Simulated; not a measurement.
{"formula": "Yb4Ru7Sb6", "space_group": "Im-3m", "property": "Mössbauer parameters", "of": {"nucleus": "99Ru"}, "method": {"name": "r²SCAN", "program": "dft", "known_error": "In our tests its isomer shifts missed 11 measured ones by 0.06 mm/s on average, of a range of 1.9."}, "notes": ["The parameters are for atoms at rest. Velocities are for the γ ray of 89.4 keV. The coupling is eQVzz, for the excited level's tabulated quadrupole moment Q of +231 mb (Stone, IAEA, INDC(NDS)-0833, 2021). A site's number counts its element's sites in the structure's order.", "The hyperfine field rests on the calculated magnetic order, leaves out its orbital and dipolar parts, which can be as large, and isn't given as a value. In our tests on two oxides, with parallel spins, it was 0.9 and 2.9 times the measured one.", "The isomer shift is against Ru metal, from the density at the nucleus by a straight line that is fitted to the measured shifts of 11 sites. Four of those are complex ions, which we calculated in salts of our own choice. We haven't compared this nucleus's calculated couplings with measured ones.", "Spin–orbit coupling is left out, which can move the gradients at and beside Yb and Sb. In our tests it moved some heavy elements' by next to nothing, and Bi's in Bi₂Se₃ by over half.", "The gradients are those of the magnetic state, whose order, uneven filling of the orbitals or slight distortion can give a site a gradient or an asymmetry that the structure's symmetry forbids.", "The remaining notes are on the crystal's structure and ground state.", "r²SCAN binds trivalent Yb too weakly, by about 0.6 eV for each Yb atom beyond its usual error, and divalent YbCl₂ by 0.4, in our tests against measurement. It also puts Yb's filled 4f levels too high, which narrows the gap of a compound of divalent Yb or closes it.", "r²SCAN can give a metal moments that are too large, or that the real one lacks, and can choose the wrong order."], "caution": "The crystal's structure or ground state is in some doubt; see the notes after the results.", "structure": {"cell": {"a": 8.666}, "sites": [["Yb", "8c", 0.25, 0.25, 0.25], ["Ru", "2a", 0, 0, 0], ["Ru", "12d", 0.25, 0, 0.5], ["Sb", "12e", 0.3131, 0, 0]], "relaxed_in": "r²SCAN", "starting_structure": "a calculated one from the Open Quantum Materials Database"}, "values": {"sites": {"Ru1": {"isomer_shift_mm_per_s": -0.65, "quadrupole_coupling_mm_per_s": 0, "contact_hyperfine_field_T": null}, "Ru2": {"isomer_shift_mm_per_s": -0.51, "quadrupole_coupling_mm_per_s": 0.39, "Vzz_1e21_V_per_m2": 5.08, "asymmetry": 0, "Vzz_axis": "along ⟨100⟩", "contact_hyperfine_field_T": null}}, "mean_isomer_shift_mm_per_s": -0.53}, "ground_state": {"method": "r²SCAN", "program": "dft", "energy_above_hull_meV_per_atom": 28, "magnetic_order": "ferromagnetic"}, "notes_on_the_results": {"notes": ["At Ru1 the calculation gives a contact hyperfine field of +1.1 T, counted as positive along the crystal's net spin moment.", "At Ru2 the calculation gives a contact hyperfine field of −6.5 T, counted as positive along the crystal's net spin moment.", "By Löwdin's projections, Ru1's d orbitals hold 7.61 electrons; Ru2's d orbitals hold 7.49 electrons, and dxy + dx²−y² − (dxz + dyz)/2 − dz² is +0.27, with z along the axis of Vzz. These counts move charge from anions to cations, so they compare only between sites with like neighbours, and to about 0.03 electron. A positive imbalance makes Vzz more positive, but uneven p orbitals, which aren't counted, often outweigh it.", "The remaining notes are on the crystal's structure and ground state.", "Spin–orbit coupling takes the ground state's density of states at the Fermi level from 0.88 to 1.29 per eV per atom. So large a change may come from a sharp peak, and is then unreliable."]}, "run_times": {"this_property": ["r²SCAN single point with electric field gradients, 2 runs (17 atoms, spin-polarised): 46 s (7×7×7 k-mesh) and 64 s (9×9×9 k-mesh) on 16 vCPUs (AMD EPYC).", "r²SCAN single point (17 atoms, 256 k-points, spin-polarised): 57 s on 16 vCPUs (AMD EPYC).", "Together these used 45 vCPU-minutes."]}}